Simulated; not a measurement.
{"formula": "Ca8Mg2Ir", "space_group": "C2/m", "property": "orbital make-up of the electronic states", "method": {"name": "r²SCAN, with Löwdin's projections of the states", "program": "our DFT code", "known_error": "In our tests on 61 crystals, our DFT code and VASP agreed within 0.05 eV on a centre and 1 point on a share nine times in ten, but another choice of orbitals often changes a share by 10 to 60% of itself, and typically moves a centre by 0.1 eV, or by 0.3 for an early metal's d and 0.7 for a metal's p."}, "notes": ["Our DFT code projects the states on free atoms' orbitals, made orthogonal by Löwdin's method, and our own script averages over energy, so counts and shares are approximate.", "A shell's centre is the mean energy of the middle 80% of its filled states, over all its element's atoms, and its marks are the means around their 10% and 90% points. Its count includes its share of the bonds, so a formally empty shell has one too.", "Energies are from the Fermi level, and states are counted down to −12 eV. A shell may have gaps between its marks, so its centre is a mean and needn't be a level. Weight in a distant band can pull a mark far out, and the centre too.", "Densities of states are of both spins, and are converged to about 5%, except beside narrow peaks and in dips. Those at the Fermi level are averaged over about 0.1 eV, so beside a steep edge they take in its tail.", "The rest of the states lies in shells that aren't named, such as most elements' outer s, or in no orbital, as between the atoms. Most metals' empty p shells aren't projected on, so their neighbours' counts and shares take in part of that weight.", "The empty d shell of Ca is projected on for the shares, and not for the counts.", "The d shell of Ca is wide enough to take in part of the neighbours' states, so its weight at the Fermi level can be too high.", "These states are calculated without spin–orbit coupling, which would split Ir 5d."], "values": {"filled_shells": {"Ir 5d": {"electrons_per_atom": 8.9, "centre_eV": -1.97, "lower_mark_eV": -2.2, "upper_mark_eV": -1.5}}, "states_at_the_fermi_level_per_eV_per_atom": 0.89, "mean_states_per_eV_per_atom_in_ranges_from_the_fermi_level": {"−1.5 to 0 eV": 0.59, "−0.3 to 0 eV": 0.83, "0 to 0.3 eV": 0.99, "0 to 1.5 eV": 0.91}, "shares_at_the_fermi_level_percent": {"Ca 3d": 61, "Ir 5d": 2, "the rest": 37}, "states_at_the_fermi_level_per_eV_per_atom_of_its_element": {"Ca 3d": 0.75, "Ir 5d": 0.17}}, "structure": {"cell": {"a": 19.35, "b": 5.663, "c": 7.212, "beta": 110.55}, "sites": [["Ca", "4i", 0.0912, 0, 0.4019], ["Ca", "4i", 0.1366, 0, 0.946], ["Ca", "4i", 0.292, 0, 0.7192], ["Ca", "4i", 0.4855, 0, 0.2081], ["Mg", "4i", 0.3185, 0, 0.2781], ["Ir", "2a", 0, 0, 0]], "relaxed_in": "r²SCAN", "starting_structure": "a calculated one from the Alexandria database"}, "ground_state": {"method": "r²SCAN", "program": "our DFT code", "energy_above_hull_meV_per_atom": 62, "magnetic_order": "none"}, "notes_on_the_results": {"notes": ["Within 1.5 eV of the Fermi level the density of states, per eV and atom and averaged over about 0.1 eV, is highest (1.16) at +1.20 eV. Within 1.5 eV of the Fermi level it is lowest (0.40) at −1.25 eV."]}, "run_times": {"this_property": ["Our DFT code, r²SCAN single point with density of states, 2 runs (11 atoms, 294 k-points, 1,440-point k-mesh for the density of states): 71 s each on 16 vCPUs (AMD EPYC).", "Of these, the runs added for the analysis of the shells (methods run: r²SCAN) used 19 vCPU-minutes.", "Of these, the runs added for the analysis of the Fermi level (methods run: r²SCAN) used 19 vCPU-minutes.", "A calculation may also rest on runs that weren't added for it."]}}